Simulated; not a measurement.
{"material": "Mn₃Si on 4H-SiC(0001)", "family": "contacts to silicon carbide", "design": {"semiconductor": "4H-SiC", "face": "(0001)", "contact": "Mn3Si"}, "method": "Our DFT code. The contact is strained by up to 7% to fit the semiconductor's face, in up to eight orientations. For each, the learned potential PET-MAD searches where the two crystals end and how their outer atoms lie. Cells are ranked by its interface energy plus its energy for straining 1 nm of the contact. The lowest four, of those within 0.4 J/m² of the lowest, are relaxed in r²SCAN with PAW at 480 eV. Each alternates semiconductor and contact, with no vacuum and two interfaces, which are searched separately. Unless the face is polar, its barrier is the mean of the two. The electrostatic potential in the semiconductor's middle places the bulk's HSE06 band edges against r²SCAN's Fermi level, and the result is the mean over the cells. A cell's k-mesh is shifted to leave out the zone's centre and its other high-symmetry points, so that r²SCAN's narrow gap holds the Fermi level back less. VASP supplied the edges' small steps from the k-mesh to the true extrema, and the valence edge's rise by spin–orbit coupling.", "check_against_measurements": {"summary": "This method failed its comparison with measurements on such contacts. Against 8 published barriers of cleanly laid or reacted contacts on bare 6H-SiC, it was 0.39 eV off (root mean square), and 0.18 eV too high on average. Seven more, on oxygen-covered 3C-SiC, were 0.71 eV too low. Over all 15, the difference between two contacts was 0.51 eV off, which is worse than the 0.41 eV of predicting none, and had the right sign in only 12 of 23 pairs that differ by 0.2 eV or more. Most compounds, and interface energies, are unchecked. The calculated gaps are 0.11 to 0.14 eV under the measured ones in Hara's thesis (Kyoto University). So these values are this method's, and aren't known to be a real contact's.", "properties": {}}, "no_result": "1 of its 1 cells gave no result, as their electrons didn't reach self-consistency, their distances or energies were impossible, or their runs were lost.", "run_times": ["structure search with the learned potential PET-MAD (199 atoms): 887 s on 16 vCPUs (AMD EPYC)."]}